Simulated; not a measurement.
{"formula": "Si2ON2", "space_group": "Cmc2_1", "property": "point defect", "of": {"defect": "As on N's site"}, "method": {"name": "HSE06 supercell at one k-point, with the atoms relaxed from where r²SCAN left them after a search in PBEsol, and corrected for its size, with r²SCAN's changes of energy in a larger supercell of 160 atoms", "program": "VASP 6.6.1, with our DFT code for the band gap and the permittivities, and pydefect 0.10.1 for the correction", "known_error": "This sort of defect wasn't checked systematically, but donors' levels deeper than 0.1 eV were 0.3 eV from measured ones on average, and anion vacancies' 0.5 eV; those tests had no larger supercell and no relaxation in the hybrid. This method failed a later check on impurities of many sorts, though it would have passed without the cases in Ge. It missed 11 of 52 measured levels, and we allowed at most a fifth. With each missed one put at a band edge, it was off by 17% of the gap on average, and a guess of mid-gap by 24%. That leaves out 54 more, which it hadn't settled or hadn't been run for. Of the 33 in hosts other than Ge it missed 2, and was off by 9%, against that guess's 24%."}, "notes": ["Charges from +4 to −4 were calculated, in a supercell of 80 atoms whose images lie 10.5 Å apart. There, at one mean-value k-point, away from Γ, VASP relaxed 58 defect structures with PBEsol, and then, with r²SCAN, the best at each charge that the defect held. A relaxation stops, often at its first step in the second functional, once it is predicted to gain under 4 meV more in the first or 8 meV in the second, and that gain is counted. One that runs out of steps may have up to 50 meV left. The size correction (after Kumagai and Oba) uses a static permittivity of 5.3 to 6.4 by axis.", "The remaining notes are on the crystal's structure and ground state.", "The gap in r²SCAN is typically 20 to 30% too narrow, by our tests."], "caution": "Some of these results are doubtful; see the notes after them.", "structure": {"cell": {"a": 8.885, "b": 5.501, "c": 4.856}, "sites": [["Si", "8b", 0.1768, 0.1506, 0], ["O", "4a", 0, 0.2108, 0.0513], ["N", "8b", 0.2183, 0.1241, 0.6552]], "relaxed_in": "r²SCAN", "starting_structure": "a measured one from the Crystallography Open Database"}, "values": {"host_band_gap_eV": 6.59, "stable_charges": [2, 1, 0, -2], "further_charges_may_be_stable": true, "transition_levels": [{"charges": "+2/+1", "above_valence_band_eV": 0.37, "below_conduction_band_eV": 6.21}, {"charges": "+1/0", "above_valence_band_eV": 0.9, "below_conduction_band_eV": 5.69}, {"charges": "0/-2", "above_valence_band_eV": 5.54, "below_conduction_band_eV": 1.05}], "capture_of_a_carrier": {"charge_before": 1, "captures": "electron", "zero_phonon_line_eV": 5.69, "relaxation_energy_eV": 1.02, "mean_phonon_energy_meV": 73, "huang_rhys_factor": 14.0, "classical_barrier_to_nonradiative_capture_eV": 5.31, "emission_peak_if_radiative_eV": 4.66, "emission_width_at_300_K_eV": 0.68}}, "ground_state": {"method": "r²SCAN", "program": "our DFT code", "energy_above_hull_meV_per_atom": 0, "magnetic_order": "none"}, "notes_on_the_results": {"notes": ["VASP then relaxed the perfect cell and nine of the defect's structures in HSE06, on the same lattice. The perfect cell's atoms moved by up to 0.03 Å, which gained 0.02 eV, and the defect's structures were given the same moves beforehand. The valence-band top is the perfect cell's highest level, moved by r²SCAN's step from its k-point to the true top. The gap of 6.59 eV is HSE06's by our DFT code on r²SCAN's structure, less the 0.02 eV by which relaxing narrowed it at the cell's k-point.", "A charge of −3 isn't counted, since in r²SCAN the last carrier at −3 lies on the host, and is repelled by the defect.", "With r²SCAN, VASP also relaxed the states that are stable or nearly so in a larger supercell, of 160 atoms whose images lie 13.2 Å apart, and corrected them likewise. That changed their energies by −0.13 eV at +3, −0.05 eV at +2, −0.09 eV at +1, −0.03 eV at 0, +0.01 eV at −1, +0.08 eV at −2 and +0.15 eV at −3. HSE06 wasn't run in that cell, and its energies at those charges are given the same changes.", "As the Fermi level rises through the gap, the defect's charge seems to go from +2 to +1, then 0, then −2, then −3. (+2/+1) lies 0.37 eV above the valence-band top and 6.21 eV below the conduction-band bottom. (+1/0) lies 0.90 eV above the valence-band top and 5.69 eV below the conduction-band bottom. (0/−2) lies 5.54 eV above the valence-band top and 1.05 eV below the conduction-band bottom. It takes more than one electron at once (negative U), and there the charge −1 lies 0.56 eV higher. (−2/−3) isn't settled, and came out 6.46 eV above the valence-band top and 0.12 eV below the conduction-band bottom.", "Counting from the valence-band top, the study from r²SCAN's energies, in HSE06's gap of 6.61 eV on r²SCAN's structure, has (+2/+1) at 0.33 eV; (+1/0) at 1.01 eV; (0/−2) at 5.58 eV; (−2/−3) at 6.43 eV. Not all of that study's levels are settled.", "At a charge of 0, it has 3 Si at 2.19 to 2.25 Å, where N had 3 Si at 1.72 Å, and lies 1.1 Å off the site. At a charge of +1, with one unpaired electron and 66% of the atoms' spin on one As, it has 3 Si at 2.20 to 2.25 Å, where N had 3 Si at 1.72 Å, and lies 0.8 Å off the site. At a charge of −2, it has 2 Si at 2.19 to 2.34 Å, where N had 3 Si at 1.72 Å (of which 2 Si are now 2.92 to 2.96 Å away), and lies 2.2 Å off the site, and one O atom has moved 1.8 Å away from the defect's site. At a charge of +2, it has 2 Si at 2.28 to 2.44 Å, 1 N at 2.30 Å and 1 O at 2.74 Å, where N had 3 Si at 1.72 Å and 1 O at 2.72 Å (of which 1 Si is now 2.88 Å away), and lies 1.3 Å off the site, and one Si atom has moved 1.0 Å away from the defect's site. At a charge of −3, with one unpaired electron and 64% of the atoms' spin on two Si, it has 2 Si at 2.20 to 2.29 Å, where N had 3 Si at 1.72 Å (of which 2 Si are now 3.01 Å away), and lies 2.3 Å off the site, and one O atom has moved 1.9 Å away from the defect's site.", "At a charge of −4 it can rearrange, but the best such structure that was found misses being stable by 0.65 eV where it comes nearest: it has 6 Si at 2.37 to 2.82 Å, 1 O at 2.72 Å and 1 N at 2.78 Å, where N had 3 Si at 1.72 Å, and lies 2.3 Å off the site, and one O atom has moved 0.9 Å away from the defect's site.", "The defect's own relaxation in HSE06 gained 0.04 eV at +4, 0.04 eV at +3, 0.03 eV at +2, 0.04 eV at +1, 0.02 eV at 0, 0.03 eV at −1, 0.03 eV at −2, 0.04 eV at −3 and 0.02 eV at −4.", "At a charge of +1 the defect can capture an electron from the conduction-band bottom, which frees 5.69 eV. The atoms then move, by 3.2 amu^½ Å in mass-weighted distance, and give 1.02 eV to phonons, so the emission peaks at 4.66 eV. Of that relaxation, 0.30 eV is the correction for the cell's size, mostly for the ions' polarisation beyond it. The motion and its forces are only those within the cell. By the forces that set off that motion, the phonons' mean energy is 73 meV, and so the Huang–Rhys factor is 14. That makes the band 0.64 eV wide at half its height in the cold, and 0.68 eV at 300 K. The two states' parabolas cross 5.3 eV up, which is the classical barrier to capture without light. Any error in HSE06's gap passes into these energies. Stiff modes rule the phonons' mean energy, so the Huang–Rhys factor is a lower bound. In our one test, HSE06 put the emission of C in GaN 0.6 eV too low.", "That near the conduction-band bottom, and at so high a charge, (−2/−3) may not lie in the gap at all, given the error of the correction for the cell's size.", "At a charge of −2 and −3 it has moved so far that it is really an interstitial beside a vacancy. An electron that might trap itself beside it wasn't sought. Only the nearest neighbours are listed, so longer bonds may be left out.", "In the study in r²SCAN, the last hole at a charge of +2 is bound hardly more deeply, if at all, than one that traps itself in the perfect crystal, which gains 0.26 eV with its self-interaction avoided. So it may belong or pass to the host, and that charge may not be stable. HSE06 often makes so wide a gap too narrow, by a few tenths of an eV or, in the widest, by over 2 eV, so levels may lie further from one edge or both than is given, and one just inside the true gap may be missed.", "The functionals r²SCAN and HSE06 agree that this defect can turn positive (a donor level) or negative (an acceptor level), and that it is stable at a charge of +2, +1, 0 and −2. A level counts here however deep it is, and needn't dope the crystal. Further charges may be stable in each. Of the levels that can be compared, (+2/+1) differs most: r²SCAN and HSE06 put it 5% and 6% of the way up their gaps, and differ by 1% of the gap. These results aren't independent: the hybrid starts from r²SCAN's structures and spins and tries no other charge, and r²SCAN takes HSE06's band edges. The defect wasn't calculated in DD-RSH-CAM."]}, "run_times": {"this_property": ["Our DFT code, r²SCAN single point (10 atoms, 72 k-points): 4 s on 4 vCPUs (AMD EPYC).", "Our DFT code, HSE06 single point with band energies (10 atoms, 60 k-points, bands at 2 k-points): 28 s on 16 vCPUs (AMD EPYC).", "Our DFT code, r²SCAN single point with band energies (10 atoms, 180 k-points, bands at 4 k-points): 5 s on 4 vCPUs (AMD EPYC).", "Our DFT code, r²SCAN DFPT Γ-point phonons, permittivity and Born charges with their ground state (10 atoms, 72 k-points, further k-points of its own for the field's response): 14 s on 16 vCPUs (AMD EPYC).", "pydefect, finite-size charge corrections, 77 runs: 1 to 3 s each on 4 vCPUs (AMD EPYC), summing to 3.0 min.", "Its runs, timed or not, include those on the perfect crystal, and the semilocal search for the defect's structures."]}}